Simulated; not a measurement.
{"formula": "LiAc2BiS5", "space_group": "Cmc2_1", "property": "electric field gradients and quadrupole couplings", "method": {"name": "r²SCAN", "program": "dft", "known_error": "In our tests on 74 crystals, 83 quadrupole couplings of various elements lay typically 10% from the measured ones, and within 25% four times in five, though small ones can be far off."}, "notes": ["The gradients are for atoms at rest. Vzz is the tensor's principal value of largest size. A coupling is the size of eQVzz/h, for the isotope's tabulated quadrupole moment Q (Stone, IAEA, INDC(NDS)-0833, 2021, and for Bi arXiv:2503.19488). A site's number counts its element's sites in the structure's order. The gradients are calculated with harder PAW data than usual, which can change the gradients at elements other than Bi by about a tenth.", "Spin–orbit coupling is left out, which can move the gradients at and beside Bi. In our tests it moved some heavy elements' by next to nothing, and Bi's in Bi₂Se₃ by over half.", "The remaining notes are on the crystal's structure and ground state.", "Without spin–orbit coupling, the gap in r²SCAN of a compound of Pb, Bi or Po can be far wider than the real one, as it is in PbTe and Bi₂Te₃.", "With spin–orbit coupling a gap in r²SCAN is usually too narrow, so it needn't be nearer the real one than the gap without."], "values": {"sites": {"Li": {"Vzz_1e21_V_per_m2": 0.136, "asymmetry": 0.32, "isotope": "7Li", "quadrupole_coupling_size_MHz": 0.131, "highest_NQR_line_MHz": 0.067}, "Bi": {"Vzz_1e21_V_per_m2": -16.2, "asymmetry": 0.25, "Vzz_axis": "towards a neighbouring S", "isotope": "209Bi", "quadrupole_coupling_size_MHz": 166, "highest_NQR_line_MHz": 27.5}, "Ac1": {"Vzz_1e21_V_per_m2": 14.4, "asymmetry": 0.36}, "Ac2": {"Vzz_1e21_V_per_m2": 14.5, "asymmetry": 0.75}, "S1": {"Vzz_1e21_V_per_m2": -3.13, "asymmetry": 0.02, "isotope": "33S", "quadrupole_coupling_size_MHz": 5.25, "highest_NQR_line_MHz": 2.63}, "S2": {"Vzz_1e21_V_per_m2": 1.45, "asymmetry": 0.33, "isotope": "33S", "quadrupole_coupling_size_MHz": 2.44, "highest_NQR_line_MHz": 1.24}, "S3": {"Vzz_1e21_V_per_m2": -6.08, "asymmetry": 0.23, "isotope": "33S", "quadrupole_coupling_size_MHz": 10.2, "highest_NQR_line_MHz": 5.15}, "S4": {"Vzz_1e21_V_per_m2": -6.12, "asymmetry": 0.39, "isotope": "33S", "quadrupole_coupling_size_MHz": 10.3, "highest_NQR_line_MHz": 5.27}, "S5": {"Vzz_1e21_V_per_m2": 9.35, "asymmetry": 0.59, "isotope": "33S", "quadrupole_coupling_size_MHz": 15.7, "highest_NQR_line_MHz": 8.29}}}, "structure": {"cell": {"a": 4.176, "b": 17.344, "c": 12.169}, "sites": [["Li", "4a", 0, 0.0141, 0], ["Bi", "4a", 0, 0.3062, 0.4768], ["Ac", "4a", 0, 0.3782, 0.1781], ["Ac", "4a", 0, 0.389, 0.7932], ["S", "4a", 0, 0.0025, 0.1969], ["S", "4a", 0, 0.1348, 0.4796], ["S", "4a", 0, 0.198, 0.1371], ["S", "4a", 0, 0.2115, 0.8191], ["S", "4a", 0, 0.453, 0.4224]], "relaxed_in": "r²SCAN", "starting_structure": "a calculated one from the Alexandria database"}, "ground_state": {"method": "r²SCAN", "program": "dft", "energy_above_hull_meV_per_atom": 9, "magnetic_order": "none"}, "notes_on_the_results": {"notes": ["By Löwdin's projections, Bi's p orbital along the axis of Vzz holds 0.72 electrons, and the two across it 0.70 each on average. These counts move charge from anions to cations, so they compare only between sites with like neighbours, and to about 0.03 electron. In our tests an imbalance of under 0.2 electron followed the gradient poorly."]}, "run_times": {"this_property": ["r²SCAN single point with electric field gradients (18 atoms, 120 k-points, 800 eV cutoff): 47 s on 16 vCPUs (Intel Xeon).", "r²SCAN single point (18 atoms, 120 k-points): 32 s on 16 vCPUs (Intel Xeon).", "Together these used 21 vCPU-minutes."]}}